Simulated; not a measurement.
{"formula": "LiCaBiF6", "space_group": "P-31c", "property": "relaxed structure and formation energy", "method": {"name": "r²SCAN", "program": "dft", "known_error": "On oxides and halides in our tests, it missed measured formation enthalpies by 0.07 eV per atom and volumes by 1% on average. Its competing phases and elements may have used any of our builds. Put on one zero, their energies agreed within 0.13 meV per atom in nine of ten, but about one magnetic run in fifty ended in another state."}, "notes": ["A learned potential took the relaxation's first steps, and DFT finished it. No distortion of lower symmetry was looked for, except any that an order of spins or orbitals brings, so the crystal may be unstable against one.", "The values with spin–orbit coupling rest on a further run, with no atom moved. All the others leave it out. In our tests on four compounds of Pb, formation energies lay 0.12 eV per atom below measured enthalpies on average without the coupling, and 0.03 below with it.", "The hull is built from a list of measured and predicted phases of these elements, in the same method. Most of those were relaxed by a learned potential and then loosely by DFT, which in a few left the potential's cell as it was.", "Without spin–orbit coupling, which lowers free atoms of Tl, Pb, Bi and Po, the cohesive energy is too high.", "Through its 6 F, Li shares edges with 3 Ca, and corners with 6 Bi. Through its 6 F, Ca shares edges with 3 Li, and corners with 6 Bi. Through its 6 F, Bi shares corners with 6 Li and 6 Ca.", "The formation energy is relative to bcc Li, fcc Ca, rhombohedral Bi and F₂ molecules.", "Our list of phases has no other structure of this formula, so none was compared.", "Without spin–orbit coupling, the gap in r²SCAN of a compound of Pb, Bi or Po can be far wider than the real one, as it is in PbTe and Bi₂Te₃.", "With spin–orbit coupling a gap in r²SCAN is usually too narrow, so it needn't be nearer the real one than the gap without."], "values": {"formation_energy_eV_per_atom": -3.202, "energy_above_hull_meV_per_atom": 79, "cohesive_energy_eV_per_atom": 4.45, "band_gap_eV": 5.68, "gap_is_direct": true, "least_direct_gap_eV": 5.68, "density_g_per_cm3": 4.77, "volume_Å3_per_atom": 14.32, "magnetic_order": "none", "formation_energy_with_spin_orbit_eV_per_atom": -3.134, "band_gap_with_spin_orbit_eV": 4.67, "least_direct_gap_with_spin_orbit_eV": 4.67, "dimensions_of_bonding": 3, "is_polar": false, "nearest_neighbours_Å": {"Li–F": 2.06, "Ca–F": 2.24, "Bi–F": 2.28}, "neighbours": {"Li": "6 F at 2.06 Å [LiF₆ octahedron]", "Ca": "6 F at 2.24 Å [CaF₆ octahedron, angles 81 to 96°]", "Bi": "6 F at 2.28 Å [BiF₆ octahedron]", "F": "1 Li at 2.06 Å, 1 Ca at 2.24 Å and 1 Bi at 2.28 Å"}, "shortest_distances_of_other_pairs_Å": {"Li–Ca": 3.16}, "lowest_mixture_of_other_formulas": [{"formula": "LiBiF4", "space_group": "I4_1/a", "share_of_atoms": 0.667, "formation_energy_eV_per_atom": -2.8, "structure_is_from": "the Materials Project"}, {"formula": "CaF2", "space_group": "Fm-3m", "share_of_atoms": 0.333, "formation_energy_eV_per_atom": -4.245, "structure_is_from": "the Materials Project"}], "energy_above_that_mixture_meV_per_atom": 79}, "structure": {"cell": {"a": 5.468, "c": 9.953}, "sites": [["Li", "2c", "1/3", "2/3", 0.25], ["Ca", "2d", "2/3", "1/3", 0.25], ["Bi", "2b", 0, 0, 0], ["F", "12i", 0.0262, 0.3518, 0.1336]], "relaxed_in": "r²SCAN", "before_relaxation": {"source": "a calculated one from the Alexandria database", "space_group": "P-31c", "cell": {"a": 5.555, "c": 10.047}, "sites": [["Li", "2c", "1/3", "2/3", 0.25], ["Ca", "2d", "2/3", "1/3", 0.25], ["Bi", "2b", 0, 0, 0], ["F", "12i", 0.0228, 0.3478, 0.1332]]}}, "notes_on_the_results": {"notes": ["No moments survive from a start with parallel spins.", "The band gap is direct, at Γ."]}, "run_times": {"relaxation_and_ground_state": ["The learned potential PET-MAD, first guess at the structure, which DFT may not use (18 atoms): 13 s on 4 vCPUs (Intel Xeon).", "r²SCAN single point, 3 runs (18 atoms): from 10 s (32 k-points) to 22 s (196 k-points) on 4 vCPUs (Intel Xeon), summing to 54 s.", "r²SCAN relaxation (18 atoms, 48 k-points, 6 steps): 24 s on 4 vCPUs (Intel Xeon).", "r²SCAN single point with band energies (18 atoms, 48 k-points, bands at 51 k-points): 7 s on 16 vCPUs (Intel Xeon).", "r²SCAN single point with band energies (18 atoms, 48 k-points, bands at 3 k-points): 15 s on 4 vCPUs (Intel Xeon).", "r²SCAN+SOC single point with band energies, 2 runs (18 atoms, 32 k-points): 16 s (bands at 8 k-points) and 18 s (with a search for the band edges over many further k-points) on 16 vCPUs (Intel Xeon).", "Together these used 18 vCPU-minutes."]}}